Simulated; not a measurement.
{"formula": "La2Ir3PdGe4", "space_group": "P-4m2", "property": "Bader charges", "method": {"name": "r²SCAN, with Bader's analysis of the density", "program": "our DFT code", "known_error": "In our tests on over 100 crystals, our DFT code's and VASP's mean charges of an element differed by 0.01 e in the median, and by about 0.3 e at most, in perchlorates, where our DFT code's match a calculation with all the electrons."}, "notes": ["Sites are numbered by element in the order of the structure's list, and are given only where an element's atoms differ by 0.05 e or more.", "A Bader charge is not an oxidation state: in a salt it's usually smaller, and in an alloy it also counts how the atoms share the space.", "Our own script averages the atoms' charges, and gives any maximum of the density on a bond between two like atoms of a non-metal or metalloid to those atoms.", "Electrons between the atoms, as in an electride, count as an atom's unless the density has a maximum there.", "The values leave out spin–orbit coupling."], "structure": {"cell": {"a": 4.335, "c": 10.079}, "sites": [["La", "2g", 0, 0.5, 0.2584], ["Ir", "1a", 0, 0, 0], ["Ir", "2g", 0, 0.5, 0.6252], ["Pd", "1b", 0.5, 0.5, 0], ["Ge", "1c", 0.5, 0.5, 0.5], ["Ge", "1d", 0, 0, 0.5], ["Ge", "2g", 0, 0.5, 0.8689]], "relaxed_in": "r²SCAN", "starting_structure": "a calculated one from the Alexandria database"}, "values": {"mean_charges_e": {"La": 1.63, "Ir": -1.19, "Pd": -0.48, "Ge": 0.2}, "charges_of_unlike_sites_e": {"Ir1": -0.95, "Ir2": -1.31, "Ge1": 0.25, "Ge2": 0.25, "Ge3": 0.15}, "mean_basin_volumes_Å3": {"La": 20.5, "Ir": 22.8, "Pd": 18.8, "Ge": 15.3}}, "ground_state": {"method": "r²SCAN", "program": "our DFT code", "energy_above_hull_meV_per_atom": 19, "magnetic_order": "none"}, "run_times": {"this_property": ["Our DFT code, r²SCAN single point with Bader charges (10 atoms, 486 k-points): 63 s on 4 vCPUs (AMD EPYC)."]}}